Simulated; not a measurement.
{"formula": "TlAlF4", "space_group": "I4/mcm", "property": "Seebeck coefficient against doping and temperature", "of": {"carriers": "electrons"}, "method": {"name": "Boltzmann equation at a constant relaxation time, on HSE06's bands with spin–orbit coupling, as our own script fitted them to its levels and r²SCAN's", "program": "The DFT code and BoltzTraP2 26.3.1", "known_error": "In our only tests with gaps over 1 eV in r²SCAN, on three oxides and TiCoSb, whose gaps reach 2.2 eV, it fell short of all 14 measured coefficients, typically by a third."}, "notes": ["BoltzTraP2 interpolated the bands from 223 k-points that symmetry leaves distinct, and misses further points near the edges by about 1 meV.", "Each mass is that of one parabolic band with as many electrons and the same conductivity or Seebeck coefficient.", "While one sign of carrier conducts, the coefficient depends on how the relaxation time changes with energy, and not on its length. The second set of values has scattering in proportion to the density of states, which in doped crystals missed measurements by more, nearly always falling short, and sometimes had the wrong sign.", "The highest power factor is sought among the dopings of 10¹⁷ to 10²¹ per cm³ that give the coefficient the carriers' own sign, and leave the Fermi level within 0.5 eV of the gap.", "Doping only moves the Fermi level in the static crystal's bands, which is crude at 10²¹ per cm³. Phonon drag and polarons are left out, and whether the crystal can be so doped or so heated isn't calculated.", "The remaining notes are on the crystal's structure and ground state.", "Without spin–orbit coupling, the gap in r²SCAN of a halide of Tl or Pb is typically about 10% too narrow.", "With spin–orbit coupling a gap in r²SCAN is usually too narrow, so it needn't be nearer the real one than the gap without."], "caution": "Some of these results are doubtful; see the notes after them.", "structure": {"cell": {"a": 5.094, "c": 12.707}, "sites": [["Tl", "4b", 0, 0.5, 0.25], ["Al", "4c", 0, 0, 0], ["F", "8f", 0, 0, 0.1394], ["F", "8h", 0.2052, 0.7052, 0]], "relaxed_in": "r²SCAN", "starting_structure": "a calculated one from the Materials Project"}, "values": {"net_doping_per_cm3": [1e+18, 1e+19, 1e+20, 1e+21], "seebeck_coefficient_microvolt_per_K": {"300 K": [-543, -347, -164, -51], "600 K": [-641, -443, -251, -94], "900 K": [-696, -498, -303, -127]}, "seebeck_coefficient_with_scattering_by_density_of_states_microvolt_per_K": {"300 K": [-486, -291, -116, -41], "600 K": [-581, -384, -195, -71], "900 K": [-641, -444, -251, -97]}, "seebeck_coefficient_by_axis_microvolt_per_K": {"a": {"300 K": [-545, -348, -166, -53], "600 K": [-644, -446, -254, -95], "900 K": [-699, -500, -305, -127]}, "c": {"300 K": [-519, -322, -135, 1], "600 K": [-589, -391, -196, -37], "900 K": [-636, -438, -242, -86]}}, "conductivity_over_relaxation_time_1e18_per_ohm_m_s": {"300 K": [0.048, 0.48, 4.7, 42], "600 K": [0.045, 0.45, 4.5, 41], "900 K": [0.043, 0.43, 4.3, 41]}, "conductivity_over_relaxation_time_by_axis_1e18_per_ohm_m_s": {"a": {"300 K": [0.067, 0.67, 6.7, 61], "600 K": [0.065, 0.65, 6.4, 61], "900 K": [0.063, 0.63, 6.2, 60]}, "c": {"300 K": [0.0093, 0.092, 0.83, 2.8], "600 K": [0.0066, 0.065, 0.59, 2.6], "900 K": [0.0048, 0.048, 0.45, 2.5]}}, "fermi_level_above_the_conduction_band_bottom_eV": {"300 K": [-0.1, -0.04, 0.04, 0.22], "600 K": [-0.25, -0.13, 0.0, 0.21], "900 K": [-0.43, -0.25, -0.06, 0.19]}, "conductivity_mass_in_electron_masses": {"300 K": [0.59, 0.59, 0.6, 0.67], "600 K": [0.62, 0.62, 0.63, 0.68], "900 K": [0.65, 0.65, 0.65, 0.69]}, "seebeck_mass_in_electron_masses": {"300 K": [1.5, 1.5, 1.5, 1.7], "600 K": [1.6, 1.6, 1.6, 1.7], "900 K": [1.6, 1.6, 1.6, 1.6]}, "highest_power_factor_over_relaxation_time_1e10_W_per_m_K2_s": {"300 K": 13, "600 K": 39, "900 K": 66}, "doping_at_that_power_factor_per_cm3": {"300 K": 2e+20, "600 K": 5e+20, "900 K": 7e+20}, "seebeck_coefficient_at_that_power_factor_microvolt_per_K": {"300 K": -113, "600 K": -133, "900 K": -148}, "gap_of_these_bands_eV": 5.18}, "ground_state": {"method": "r²SCAN", "program": "dft", "energy_above_hull_meV_per_atom": 0, "magnetic_order": "none"}, "notes_on_the_results": {"notes": ["The bands are r²SCAN's, corrected by a fit to HSE06's own levels at 42 k-points. Near the edges the fit misses a point that is left out of it by about 7 meV, on average.", "The bands have a gap of 5.18 eV, against a gap of 4.45 eV in r²SCAN with spin–orbit coupling.", "Within 0.3 eV of their bottom, the conduction bands have minima at the zone-boundary point k = (0.5, 0.5, 0) (2 valleys). Here k is in the reciprocal axes of the conventional cell. Valleys with a barrier of under 15 meV between them count as one.", "The values without an axis are for grains of all orientations side by side. It can conduct under 5% as well along c as it does at best, so the coefficient there is of little use."]}, "run_times": {"this_property": ["r²SCAN+SOC single point with band energies, 5 runs (12 atoms, 75 k-points): from 5 s (bands at 8 k-points) to 15 s (bands at 105 k-points) on 16 vCPUs (AMD EPYC), summing to 45 s.", "Gaussian-process model of a hybrid's correction to the bands, 3 runs: 1 s each on 4 vCPUs (Intel Xeon), summing to 3 s.", "HSE06+SOC single point with band energies, 2 runs (12 atoms, 32 k-points, light settings): 43 s (bands at 15 k-points) and 93 s (bands at 19 k-points) on 16 vCPUs.", "BoltzTraP2, band interpolation and Boltzmann transport (12 atoms, 4 bands, 223 irreducible k-points): 4 s on 4 vCPUs (Intel Xeon).", "BoltzTraP2, band interpolation and search for valleys (12 atoms, 4 bands, 223 irreducible k-points): 3 s on 4 vCPUs (Intel Xeon).", "Together these used 49 vCPU-minutes."]}}